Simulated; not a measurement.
{"formula": "MnHfF6", "space_group": "R-3", "property": "band gap", "method": {"name": "HSE06, without phonons or spin–orbit coupling, but for the values that name the coupling", "program": "dft", "known_error": "We have no test on such salts of divalent manganese, and in our tests on ten ionic halides without moments, to which it gave 4 to 6 eV, HSE06 was 1.1 to 2.6 eV narrower than the measured band gap."}, "notes": ["Whether the gap is direct is judged in the zone of the magnetic cell, which is twice as large as the crystal's primitive cell and folds its bands.", "Excitations within a partly filled d shell can absorb light far below this gap.", "That is with the moments along c, and is only an estimate, since a magnet's band edges may be other states in the two methods.", "The remaining notes are on the crystal's structure and ground state.", "r²SCAN+U can choose the wrong magnetic order, or give one to a crystal that really has none."], "values": {"band_gap_eV": 6.23, "gap_type": "indirect", "least_direct_gap_eV": 6.3, "band_gap_with_spin_orbit_eV": 6.23, "sizes_of_the_largest_moments_within_atomic_spheres_μB": {"Mn": 4.29}}, "structure": {"cell": {"a": 5.602, "c": 14.299}, "sites": [["Mn", "3a", 0, 0, 0], ["Hf", "3b", 0, 0, 0.5], ["F", "18f", 0.0091, 0.4255, 0.2476]], "relaxed_in": "r²SCAN+U (U = 1.7 eV on Mn)", "starting_structure": "a guess, made by putting other elements into a structure that a learned potential had relaxed, and scaling its cell"}, "ground_state": {"method": "r²SCAN+U", "program": "dft", "energy_above_hull_meV_per_atom": 0, "band_gap_eV": 5.16, "band_gap_with_spin_orbit_eV": 5.16, "magnetic_order": "antiferromagnetic"}, "notes_on_the_results": {"notes": ["Spin–orbit coupling doesn't change the gap in r²SCAN+U on this structure, and so is taken not to change HSE06's."]}, "run_times": {"this_property": ["HSE06 single point with band energies (16 atoms, 25 k-points, bands at 4 k-points, spin-polarised): 39 s on 16 vCPUs (AMD EPYC)."]}}